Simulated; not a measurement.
{"series": "Exchange of NCO in Si(NCO)4 with a co-reactant, in the gas", "what_changes": "the co-reactant", "about": "These values are gathered from the members' own records, and the series may have further members that aren't given here. A pair of members is compared in the methods that have both. The methods disagree on it if two put it in opposite orders, each by more than any stated margin, and it's otherwise too close to tell if one is within that margin. Signs are counted likewise. A percentage is null where the mean size is within the margin. Agreement between methods doesn't show that they're right.", "quantities": [{"quantity": "the reaction's enthalpy at 298 K, in kJ/mol", "methods_and_checks": ["Single points, in Gaussian bases, on PBE0-D3(BJ) structures, with shared vibrational and spin–orbit terms. CCSD(T) is in a triple-zeta basis, with MP2's correction to quadruple zeta. A member may never have been made. The check that follows covers only the members that are marked as within it. On 30 measured exchange enthalpies (nearly all the mean, per ligand, of replacing all of a centre's halides, methyls or hydrides with HF or water), ωB97M-V is off by a mean of 5 kJ/mol (11%), and passes the marks that were set beforehand."], "members": [{"member": "HF, which leaves F on the centre and gives H–NCO", "ωB97M-V": -51.5, "PBE0-D3(BJ)": -44.7, "r²SCAN-D4": -54.7, "ωB97M(2)": -47.7, "CCSD(T)": -49.2}, {"member": "NH3, which leaves NH2 on the centre and gives H–NCO", "ωB97M-V": 22.0, "PBE0-D3(BJ)": 23.6, "r²SCAN-D4": 23.2, "ωB97M(2)": 24.4, "CCSD(T)": 24.1}, {"member": "H2O, which leaves OH on the centre and gives H–NCO", "ωB97M-V": -16.5, "PBE0-D3(BJ)": -11.9, "r²SCAN-D4": -17.6, "ωB97M(2)": -13.7, "CCSD(T)": -14.7}], "agreement": {"margin": 4.0, "all methods": {"on_each_member's_sign": {"agree": 3, "disagree": 0}, "on_each_pair's_order": {"agree": 3, "disagree": 0}}, "PBE0-D3(BJ) against ωB97M-V": {"on_each_member's_sign": {"agree": 3, "disagree": 0}, "on_each_pair's_order": {"agree": 3, "disagree": 0}, "mean_difference": 4.33, "mean_absolute_difference_as_percent_of_the_mean_size": 14.4, "mean_absolute_difference_in_changes_between_members_as_percent_of_their_mean_size": 7.1}, "r²SCAN-D4 against ωB97M-V": {"on_each_member's_sign": {"agree": 3, "disagree": 0}, "on_each_pair's_order": {"agree": 3, "disagree": 0}, "mean_difference": -1.03, "mean_absolute_difference_as_percent_of_the_mean_size": 6.1, "mean_absolute_difference_in_changes_between_members_as_percent_of_their_mean_size": 6.0}, "ωB97M(2) against ωB97M-V": {"on_each_member's_sign": {"agree": 3, "disagree": 0}, "on_each_pair's_order": {"agree": 3, "disagree": 0}, "mean_difference": 3.0, "mean_absolute_difference_as_percent_of_the_mean_size": 10.0, "mean_absolute_difference_in_changes_between_members_as_percent_of_their_mean_size": 1.9}, "CCSD(T) against ωB97M-V": {"on_each_member's_sign": {"agree": 3, "disagree": 0}, "on_each_pair's_order": {"agree": 3, "disagree": 0}, "mean_difference": 2.07, "mean_absolute_difference_as_percent_of_the_mean_size": 6.9, "mean_absolute_difference_in_changes_between_members_as_percent_of_their_mean_size": 0.7}}}, {"quantity": "the saddle point's enthalpy over the separate reactants at 298 K, in kJ/mol", "methods_and_checks": ["Single points, in Gaussian bases, on PBE0-D3(BJ) structures, with shared vibrational and spin–orbit terms. CCSD(T) is in a triple-zeta basis, with MP2's correction to quadruple zeta. A member may never have been made. The check that follows covers only the members that are marked as within it. A check on 9 measured activation energies (of β-hydride elimination from alkyls of B, Al and Ga, and of the decay of SiH4, Si2H6 and GeH4) missed its marks, as only 5 gave a saddle in PBE0. With ωB97M-V added for such saddles, 9 of the same cases give one, and ωB97M-V is off by a mean of 10 kJ/mol (6.3%), and most on Si2H6, whose saddle lies under its products. Its changes between like molecules are 83% off, and too few are clear for a verdict. Any complex of the two reactants isn't calculated here. Where a Lewis acid meets a base such as NH3 or H2O, the barrier from their complex can be higher by 100 kJ/mol or more."], "members": [{"member": "HF, which leaves F on the centre and gives H–NCO", "ωB97M-V": 89.7, "PBE0-D3(BJ)": 91.5, "r²SCAN-D4": 80.9, "ωB97M(2)": 94.9, "CCSD(T)": 100.5}, {"member": "NH3, which leaves NH2 on the centre and gives H–NCO", "ωB97M-V": 94.5, "PBE0-D3(BJ)": 93.8, "r²SCAN-D4": 95.1, "ωB97M(2)": 95.2, "CCSD(T)": 96.8}, {"member": "H2O, which leaves OH on the centre and gives H–NCO", "ωB97M-V": 103.3, "PBE0-D3(BJ)": 99.0, "r²SCAN-D4": 94.2, "ωB97M(2)": 106.8, "CCSD(T)": 108.1}], "agreement": {"margin": 4.0, "all methods": {"on_each_member's_sign": {"agree": 3, "disagree": 0}, "on_each_pair's_order": {"agree": 1, "disagree": 0, "too_close_to_tell": 2}}, "PBE0-D3(BJ) against ωB97M-V": {"on_each_member's_sign": {"agree": 3, "disagree": 0}, "on_each_pair's_order": {"agree": 2, "disagree": 0, "too_close_to_tell": 1}, "mean_difference": -1.07, "mean_absolute_difference_as_percent_of_the_mean_size": 2.4, "mean_absolute_difference_in_changes_between_members_as_percent_of_their_mean_size": 44.9}, "r²SCAN-D4 against ωB97M-V": {"on_each_member's_sign": {"agree": 3, "disagree": 0}, "on_each_pair's_order": {"agree": 2, "disagree": 0, "too_close_to_tell": 1}, "mean_difference": -5.77, "mean_absolute_difference_as_percent_of_the_mean_size": 6.4, "mean_absolute_difference_in_changes_between_members_as_percent_of_their_mean_size": 71.3}, "ωB97M(2) against ωB97M-V": {"on_each_member's_sign": {"agree": 3, "disagree": 0}, "on_each_pair's_order": {"agree": 2, "disagree": 0, "too_close_to_tell": 1}, "mean_difference": 3.13, "mean_absolute_difference_as_percent_of_the_mean_size": 3.3, "mean_absolute_difference_in_changes_between_members_as_percent_of_their_mean_size": 33.1}, "CCSD(T) against ωB97M-V": {"on_each_member's_sign": {"agree": 3, "disagree": 0}, "on_each_pair's_order": {"agree": 2, "disagree": 0, "too_close_to_tell": 1}, "mean_difference": 5.97, "mean_absolute_difference_as_percent_of_the_mean_size": 6.2, "mean_absolute_difference_in_changes_between_members_as_percent_of_their_mean_size": 62.5}}}]}